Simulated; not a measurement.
{"formula": "HfCoBN", "space_group": "P4/nmm", "property": "relaxed structure and formation energy", "method": {"name": "r²SCAN", "program": "dft", "known_error": "On magnetic metals in our tests, it missed measured formation enthalpies by 0.08 eV per atom and volumes by 2% on average. Its competing phases and elements may have used any of our builds. Put on one zero, their energies agreed within 0.13 meV per atom in nine of ten, but about one magnetic run in fifty ended in another state."}, "notes": ["A learned potential took the relaxation's first steps, and DFT finished it. No distortion of lower symmetry was looked for, except any that an order of spins or orbitals brings, so the crystal may be unstable against one.", "The values with spin–orbit coupling rest on a further run, with no atom moved and the spins started along c. All the others leave it out.", "The hull is built from a list of measured and predicted phases of these elements, in the same method. Most of those were relaxed by a learned potential and then loosely by DFT, which in a few left the potential's cell as it was.", "In our tests the cohesive energies of 22 transition metals missed by 0.4 eV per atom on average, and a compound carries its elements' errors in proportion.", "The states at the Fermi level are averaged over about 0.1 eV.", "Our list of phases has no other structure of this formula, so none was compared.", "r²SCAN puts the magnetic metals Cr, Fe and Co too low in energy beside many of their compounds, so this crystal's energy above the hull may be too high."], "caution": "Some of these results are doubtful; see the notes after them.", "structure": {"origin_choice": 2, "cell": {"a": 3.33, "c": 7.14}, "sites": [["Hf", "2c", 0.25, 0.25, 0.3184], ["Co", "2a", 0.75, 0.25, 0], ["B", "2c", 0.25, 0.25, 0.8407], ["N", "2c", 0.25, 0.25, 0.6276]], "relaxed_in": "r²SCAN", "before_relaxation": {"source": "a calculated one from the Alexandria database", "space_group": "P4/nmm", "origin_choice": 2, "cell": {"a": 3.347, "c": 7.174}, "sites": [["Hf", "2c", 0.25, 0.25, 0.3199], ["Co", "2a", 0.75, 0.25, 0], ["B", "2c", 0.25, 0.25, 0.84], ["N", "2c", 0.25, 0.25, 0.6274]]}}, "values": {"formation_energy_eV_per_atom": -1.029, "energy_above_hull_meV_per_atom": 117, "cohesive_energy_eV_per_atom": 6.55, "band_gap_eV": 0.0, "states_at_fermi_level_per_eV_per_atom": 0.47, "unenhanced_sommerfeld_coefficient_mJ_per_K2_per_mol_of_atoms": 1.11, "density_g_per_cm3": 11.0, "volume_Å3_per_atom": 9.89, "magnetic_order": "antiferromagnetic", "kind_of_order_is_decided_in_this_method": false, "net_moment_μB_per_formula_unit": 0.0, "formation_energy_with_spin_orbit_eV_per_atom": -1.026, "band_gap_with_spin_orbit_eV": 0.0, "states_at_fermi_level_with_spin_orbit_per_eV_per_atom": 0.48, "dimensions_of_bonding": 3, "is_polar": false, "nearest_neighbours_Å": {"B–N": 1.52, "Co–B": 2.02, "Hf–N": 2.21}, "neighbours": {"Hf": "5 N (1 at 2.21 and 4 at 2.39 Å), 4 B at 2.61 Å, 4 Co at 2.82 Å and 8 Hf (4 at 3.33 and 4 at 3.50 Å) [1 more B at 3.41 Å]", "Co": "4 B at 2.02 Å, 4 Co at 2.35 Å and 4 Hf at 2.82 Å [CoB₄ tetrahedron]", "B": "1 N at 1.52 Å, 4 Co at 2.02 Å and 4 Hf at 2.61 Å", "N": "1 B at 1.52 Å and 5 Hf (1 at 2.21 and 4 at 2.39 Å)"}, "lowest_mixture_of_other_formulas": [{"formula": "CoHf2N2", "space_group": "I4/mmm", "share_of_atoms": 0.417, "formation_energy_eV_per_atom": -1.556, "structure_is_from": "our own calculations"}, {"formula": "HfB2", "space_group": "P6/mmm", "share_of_atoms": 0.25, "formation_energy_eV_per_atom": -1.07, "structure_is_from": "the Materials Project"}, {"formula": "BN", "space_group": "P6_3/mmc", "share_of_atoms": 0.167, "formation_energy_eV_per_atom": -1.379, "structure_is_from": "the Materials Project"}, {"formula": "Co", "share_of_atoms": 0.167}], "energy_above_that_mixture_meV_per_atom": 117}, "notes_on_the_results": {"notes": ["Through its 5 N, Hf shares edges with 8 Hf, and corners with 4 Hf (Hf–N–Hf 161°). That count leaves out Co and B.", "The formation energy is relative to hcp Hf, ferromagnetic fcc Co (lower in r²SCAN than its usual form), α-rhombohedral B and N₂ molecules.", "The magnetic order is undecided, since the lowest states are too close to rank with confidence. DFT often gives a metal weak moments that the real one lacks, so this one's may not be real."]}, "run_times": {"relaxation_and_ground_state": ["The learned potential PET-OMat, first guess at the structure, which DFT may not use (8 atoms): 11 s on 4 vCPUs (Intel Xeon).", "r²SCAN single point, 10 runs: from 10 s (8 atoms, 384 k-points, light settings) to 80 s (16 atoms, 192 k-points, spin-polarised, light settings) on 4 vCPUs, summing to 5.5 min.", "r²SCAN single point, 6 runs (spin-polarised): from 7 s (16 atoms, 243 k-points, light settings) to 90 s (16 atoms, 576 k-points) on 16 vCPUs, summing to 3.0 min.", "r²SCAN relaxation (8 atoms, 486 k-points, spin-polarised, 7 steps): 9 s on 16 vCPUs (AMD EPYC).", "r²SCAN single point with band energies (16 atoms, 576 k-points, bands at 396 k-points, spin-polarised): 79 s on 16 vCPUs (AMD EPYC).", "r²SCAN single point with density of states (16 atoms, 150 k-points, 1,200-point k-mesh for the density of states, spin-polarised): 37 s on 16 vCPUs (Intel Xeon).", "r²SCAN+SOC single point with density of states (16 atoms, 150 k-points, 1,200-point k-mesh for the density of states): 3.5 min on 16 vCPUs (Intel Xeon).", "Together these used 2.7 vCPU-hours."]}}